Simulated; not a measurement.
{"formula": "C14H26Cl4Hg2N2O4P2S2", "space_group": "P-1", "property": "electric field gradients and quadrupole couplings", "method": {"name": "r²SCAN+rVV10", "program": "dft", "known_error": "These runs use's own PAW data, which differ from the ground state's."}, "notes": ["The gradients are for atoms at rest. Vzz is the tensor's principal value of largest size. A coupling is the size of eQVzz/h, for the isotope's tabulated quadrupole moment Q (Stone, IAEA, INDC(NDS)-0833, 2021). A site's number counts its element's sites in the structure's order.", "Spin–orbit coupling is left out, which can move the gradients at and beside Hg. In our tests it moved some heavy elements' by next to nothing, and Bi's in Bi₂Se₃ by over half.", "We haven't compared a gradient at Hg with measurement, so the known error doesn't cover it.", "Our tests had no ²H, and no ¹⁴N in a molecule. Where water or a CH₃, NH₃ or NH₄ group turns, a measured coupling is an average, and can be far smaller.", "The remaining notes are on the crystal's structure and ground state.", "The gap in r²SCAN+rVV10 is typically 20 to 30% too narrow, by our tests."], "caution": "Some of these results are doubtful; see the notes after them.", "structure": {"cell": {"a": 7.448, "b": 7.387, "c": 12.614, "alpha": 100.97, "beta": 102.84, "gamma": 102.72}, "sites": [["N", "2i", 0.25, 0.3829, 0.2819], ["H", "2i", 0.0484, 0.8662, 0.5379], ["H", "2i", 0.0654, 0.8256, 0.1898], ["H", "2i", 0.0281, 0.9373, 0.7364], ["H", "2i", 0.1578, 0.4834, 0.4782], ["H", "2i", 0.2145, 0.0882, 0.6183], ["H", "2i", 0.2506, 0.7089, 0.2008], ["H", "2i", 0.2038, 0.9936, 0.3971], ["H", "2i", 0.2942, 0.8806, 0.5869], ["H", "2i", 0.3045, 0.3182, 0.222], ["H", "2i", 0.2753, 0.9535, 0.7856], ["H", "2i", 0.3761, 0.0395, 0.3217], ["H", "2i", 0.3833, 0.8697, 0.4036], ["H", "2i", 0.3818, 0.5792, 0.6663], ["Hg", "2i", 0.3784, 0.7015, 0.9734], ["C", "2i", 0.1636, 0.7744, 0.2471], ["C", "2i", 0.1475, 0.8902, 0.7152], ["C", "2i", 0.1774, 0.933, 0.6077], ["C", "2i", 0.2886, 0.9285, 0.3491], ["C", "2i", 0.3073, 0.4906, 0.4867], ["C", "2i", 0.3727, 0.4445, 0.3923], ["C", "2i", 0.4338, 0.5451, 0.5934], ["P", "2i", 0.038, 0.4132, 0.2381], ["O", "2i", 0.0426, 0.6273, 0.2839], ["O", "2i", 0.1033, 0.6812, 0.6997], ["S", "2i", 0.0354, 0.6898, 0.9275], ["Cl", "2i", 0.3982, 0.104, 0.1127], ["Cl", "2i", 0.4203, 0.357, 0.8556]], "relaxed_in": "r²SCAN+rVV10", "starting_structure": "a measured one from the Crystallography Open Database"}, "values": {"sites": {"N": {"Vzz_1e21_V_per_m2": -8.35, "asymmetry": 0.32, "isotope": "14N", "quadrupole_coupling_size_MHz": 4.13, "highest_NQR_line_MHz": 3.42}, "H1": {"Vzz_1e21_V_per_m2": 2.69, "asymmetry": 0.03, "isotope": "2H", "quadrupole_coupling_size_MHz": 0.186, "highest_NQR_line_MHz": 0.141}, "H2": {"Vzz_1e21_V_per_m2": 2.57, "asymmetry": 0.06, "isotope": "2H", "quadrupole_coupling_size_MHz": 0.178, "highest_NQR_line_MHz": 0.136}, "H3": {"Vzz_1e21_V_per_m2": 2.58, "asymmetry": 0.11, "isotope": "2H", "quadrupole_coupling_size_MHz": 0.178, "highest_NQR_line_MHz": 0.139}, "H4": {"Vzz_1e21_V_per_m2": 2.77, "asymmetry": 0.08, "isotope": "2H", "quadrupole_coupling_size_MHz": 0.191, "highest_NQR_line_MHz": 0.148}, "H5": {"Vzz_1e21_V_per_m2": 2.66, "asymmetry": 0.03, "isotope": "2H", "quadrupole_coupling_size_MHz": 0.184, "highest_NQR_line_MHz": 0.139}, "H6": {"Vzz_1e21_V_per_m2": 2.47, "asymmetry": 0.12, "isotope": "2H", "quadrupole_coupling_size_MHz": 0.171, "highest_NQR_line_MHz": 0.133}, "H7": {"Vzz_1e21_V_per_m2": 2.71, "asymmetry": 0.03, "isotope": "2H", "quadrupole_coupling_size_MHz": 0.187, "highest_NQR_line_MHz": 0.142}, "H8": {"Vzz_1e21_V_per_m2": 2.71, "asymmetry": 0.03, "isotope": "2H", "quadrupole_coupling_size_MHz": 0.187, "highest_NQR_line_MHz": 0.142}, "H9": {"Vzz_1e21_V_per_m2": 2.97, "asymmetry": 0.23, "isotope": "2H", "quadrupole_coupling_size_MHz": 0.205, "highest_NQR_line_MHz": 0.166}, "H10": {"Vzz_1e21_V_per_m2": 2.53, "asymmetry": 0.08, "isotope": "2H", "quadrupole_coupling_size_MHz": 0.175, "highest_NQR_line_MHz": 0.135}, "H11": {"Vzz_1e21_V_per_m2": 2.67, "asymmetry": 0.02, "isotope": "2H", "quadrupole_coupling_size_MHz": 0.185, "highest_NQR_line_MHz": 0.14}, "H12": {"Vzz_1e21_V_per_m2": 2.68, "asymmetry": 0.03, "isotope": "2H", "quadrupole_coupling_size_MHz": 0.185, "highest_NQR_line_MHz": 0.14}, "H13": {"Vzz_1e21_V_per_m2": 2.71, "asymmetry": 0.08, "isotope": "2H", "quadrupole_coupling_size_MHz": 0.187, "highest_NQR_line_MHz": 0.144}, "Hg": {"Vzz_1e21_V_per_m2": 29.1, "asymmetry": 0.61, "Vzz_axis": "at 85° to its shortest bond (to S)", "isotope": "201Hg", "quadrupole_coupling_size_MHz": 272, "highest_NQR_line_MHz": 144}, "C1": {"Vzz_1e21_V_per_m2": 5.66, "asymmetry": 0.1}, "C2": {"Vzz_1e21_V_per_m2": 5.87, "asymmetry": 0.17}, "C3": {"Vzz_1e21_V_per_m2": 0.73, "asymmetry": 0.28}, "C4": {"Vzz_1e21_V_per_m2": 0.79, "asymmetry": 0.29}, "C5": {"Vzz_1e21_V_per_m2": 2.45, "asymmetry": 0.21}, "C6": {"Vzz_1e21_V_per_m2": -3.06, "asymmetry": 0.05}, "C7": {"Vzz_1e21_V_per_m2": 2.69, "asymmetry": 0.17}, "P": {"Vzz_1e21_V_per_m2": -2.2, "asymmetry": 0.38}, "O1": {"Vzz_1e21_V_per_m2": 14.5, "asymmetry": 0.71, "isotope": "17O", "quadrupole_coupling_size_MHz": 8.95, "highest_NQR_line_MHz": 2.48}, "O2": {"Vzz_1e21_V_per_m2": 14.2, "asymmetry": 0.73, "isotope": "17O", "quadrupole_coupling_size_MHz": 8.8, "highest_NQR_line_MHz": 2.43}, "S": {"Vzz_1e21_V_per_m2": -16.7, "asymmetry": 0.82, "isotope": "33S", "quadrupole_coupling_size_MHz": 28.0, "highest_NQR_line_MHz": 15.5}, "Cl1": {"Vzz_1e21_V_per_m2": 12.3, "asymmetry": 0.53, "isotope": "35Cl", "quadrupole_coupling_size_MHz": 24.3, "highest_NQR_line_MHz": 12.7}, "Cl2": {"Vzz_1e21_V_per_m2": 12.5, "asymmetry": 0.72, "isotope": "35Cl", "quadrupole_coupling_size_MHz": 24.6, "highest_NQR_line_MHz": 13.3}}}, "ground_state": {"method": "r²SCAN+rVV10", "program": "dft", "energy_above_hull_meV_per_atom": 142, "magnetic_order": "none"}, "notes_on_the_results": {"notes": ["Where the asymmetry is near 1, Vzz's sign and axis say little.", "The remaining notes are on the crystal's structure and ground state.", "Its volume ends 5% smaller than in the measured structure from which it began. The calculation leaves out thermal and zero-point expansion."]}, "run_times": {"this_property": ["r²SCAN+rVV10 single point with electric field gradients (56 atoms, 75 k-points): 85 s on 4 vCPUs (Intel Xeon)."]}}